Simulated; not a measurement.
{"formula": "MnI2", "space_group": "P-3m1", "property": "relaxed structure and ground state", "method": {"name": "LDA", "program": "dft", "in_general": "The crystal is relaxed with density functional theory in a plane-wave PAW code, using LDA, the local density approximation, with spin. DFT starts from a learned potential's guess (PET-MAD or PET-OMat) where that lies near the starting structure, and from the starting structure too where the guess goes far. A few collinear magnetic orders are tried wherever a moment survives, and the relaxation keeps the starting symmetry unless such an order lowers it. All this is at 0 K, for perfectly ordered crystals, without zero-point energy, spin–orbit coupling, a Hubbard U or long-range dispersion forces.", "caveats": ["Spin–orbit coupling, which is left out, may narrow this gap. In our tests on 207 iodides, pooled over methods from PBE and r²SCAN to hybrids and G₀W₀, it took 0.2 eV off the gap in the median, and up to 0.5.", "Its PAW files were made for PBE, and in tests two programs' LDA formation energies typically differed by 0.01 eV per atom, and by 0.02 in oxides."]}, "caution": "Some of these results are doubtful; see the notes after them.", "structure": {"cell": {"a": 3.987, "c": 6.549}, "sites": [["Mn", "1a", 0, 0, 0], ["I", "2d", "1/3", "2/3", 0.2455]], "relaxed_in": "LDA", "starting_structure": "a calculated one from the Materials Project", "before_relaxation": {"space_group": "P-3m1", "cell": {"a": 4.169, "c": 7.146}, "sites": [["Mn", "1a", 0, 0, 0], ["I", "2d", "1/3", "2/3", 0.2309]]}}, "values": {"volume_Å3_per_atom": 30.06, "density_g_per_cm3": 5.69, "formation_energy_eV_per_atom": -0.165, "band_gap_eV": 1.01, "least_direct_gap_eV": 1.05, "magnetic_order": "antiferromagnetic", "net_spin_moment_μB_per_formula_unit": 0.0, "largest_atomic_spin_moment_μB": 4.22}, "measured": ["Measured at an unlisted temperature: a = 4.160 Å and c = 6.820 Å (Wyckoff, Crystal Structures, volume 1, 1963; COD 9009110). The relaxed volume is 11.8% smaller. Only the cell is compared, since that entry's coordinates are uncertain."], "notes_on_the_results": {"notes": ["Relaxed MnI₂: space group P-3m1, 3 atoms in the primitive cell, 30.06 Å³ per atom, 5.69 g/cm³", "Neighbours: Mn has 6 I at 2.81 Å [MnI₆ octahedron]. I has 3 Mn at 2.81 Å. The shortest Mn–Mn distance is 3.99 Å.", "The strongest bonds, judged by their lengths, form layers, and the shortest contact between those is I–I at 4.05 Å.", "Formation energy: −0.165 eV per atom, from α-Mn (space group I-43m) and solid I₂ (space group Cmce).", "Magnetism: antiferromagnetic, with no net moment. Spins are opposed in 2/3 of the Mn–Mn pairs at 3.99 Å. The moments within atomic spheres, whose radii are about 0.4 of each atom's shortest bond and so grow with it, are Mn ±4.22, I ±0.03 μB.", "This is the lowest state found from ten collinear starts. On the structure relaxed from parallel spins, rougher runs with fewer k-points give the states these energies in meV per Mn, by the share of Mn–Mn pairs that are opposed: this order (2/3 at 4.00 Å, all at 6.61 Å and 1/3 at 6.93 Å), −45; 2/3 at 4.00 Å, none at 6.61 Å and 1/3 at 6.93 Å, −45; 2/3 at 4.00 Å, none at 6.61 Å and 2/3 at 6.93 Å, −43; 2/3 at 4.00 Å, all at 6.61 Å and 2/3 at 6.93 Å, −41; parallel, 0. With each relaxed and with the full k-points, this state lies 48 meV per Mn below parallel spins. The list leaves out further states, from −12.6 up.", "By our own fit to the orders' energies, the Mn–Mn pairs at 4.00 Å favour opposed spins, yet this order has 1/3 of them parallel. So a non-collinear order, which this search leaves out, is likely to be lower.", "This order strains the crystal by up to 0.4% and shifts atoms by up to 0.03 Å, which is averaged out in the structure above. Before that averaging, Mn has 6 I (4 at 2.80 and 2 at 2.83 Å).", "Band gap (LDA): 1.01 eV, indirect. The least direct gap is 1.05 eV. That is in the zone of the magnetic cell, which is 4 times as large as the crystal's primitive cell and folds its bands. Spin–orbit coupling, which is left out, may narrow this gap. In our tests on 207 iodides, pooled over methods from PBE and r²SCAN to hybrids and G₀W₀, it took 0.2 eV off the gap in the median, and up to 0.5."]}, "run_times": {"this_calculation": ["LDA single point, 14 runs (spin-polarised): from 3 s (3 atoms, 144 k-points, light settings) to 8 s (6 atoms, 96 k-points, light settings) on 4 vCPUs, summing to 79 s.", "LDA relaxation, 4 runs (spin-polarised): from 5 s (3 atoms, 450 k-points, 2 steps) to 19 s (6 atoms, 90 k-points, 6 steps) on 4 vCPUs, summing to 42 s.", "LDA relaxation, 3 runs (spin-polarised): from 7 s (6 atoms, 288 k-points, 2 steps) to 41 s (12 atoms, 144 k-points, 2 steps) on 16 vCPUs (Intel Xeon), summing to 85 s.", "LDA single point with band energies, 4 runs (12 atoms, 144 k-points, spin-polarised): from 13 s (bands at 59 k-points) to 23 s (bands at 74 k-points) on 16 vCPUs, summing to 65 s.", "Together these used 48 vCPU-minutes."]}}